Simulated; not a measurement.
{"formula": "Mo2Rh3Ir3", "space_group": "Amm2", "property": "plasma frequency and Fermi velocity", "method": {"name": "r²SCAN", "program": "The DFT code and BoltzTraP2 26.3.1", "known_error": "In our tests on 28 metals, its plasma frequencies missed the measured ones by 13% in the median and were mostly too high, most of all in the magnets Fe and FeSn, at 1.7 and 2.6 times the measured."}, "notes": ["BoltzTraP2 interpolated the bands from 812 irreducible k-points. The sums over the Fermi surface are at 300 K, without spin–orbit coupling. The plasma frequency is Drude's, unscreened. All electrons are taken to have one mean free path λ, which isn't calculated. Correlations that make electrons heavier are left out."], "structure": {"cell": {"a": 4.365, "b": 5.48, "c": 9.491}, "sites": [["Mo", "2a", 0, 0, 0], ["Mo", "2b", 0.5, 0, 0.3331], ["Rh", "2a", 0, 0, 0.4987], ["Rh", "4e", 0.5, 0.2497, 0.0818], ["Ir", "2b", 0.5, 0, 0.8314], ["Ir", "4d", 0, 0.249, 0.7485]], "relaxed_in": "r²SCAN", "starting_structure": "a calculated one from the Open Quantum Materials Database"}, "values": {"plasma_frequency_eV": 4.81, "rms_fermi_velocity_1e5_m_per_s": 4.36, "resistivity_times_mean_free_path_1e-16_ohm_m2": 10.1, "lowest_plasma_frequency_eV": 4.34, "highest_plasma_frequency_eV": 5.03, "resistivity_times_mean_free_path_along_best_axis_1e-16_ohm_m2": 9.54, "resistivity_times_mean_free_path_along_worst_axis_1e-16_ohm_m2": 11.2}, "ground_state": {"method": "r²SCAN", "program": "dft", "energy_above_hull_meV_per_atom": 0, "magnetic_order": "none"}, "notes_on_the_results": {"notes": ["The plasma frequency is 5.03 eV along b, 5.03 along c and 4.34 along a, with a root mean square of 4.81. On their own k-mesh, these sums have 0.66 states per eV and atom at the Fermi level.", "The resistivity times λ is 9.54 × 10⁻¹⁶ Ω m² along b, 9.58 along c and 11.2 along a, with a harmonic mean of 10.1."]}, "run_times": {"this_property": ["r²SCAN single point with band energies (8 atoms, 441 k-points, bands at 124 k-points): 26 s on 4 vCPUs (AMD EPYC).", "r²SCAN single point with band energies, 4 runs (8 atoms, 441 k-points): from 14 s (bands at 301 k-points) to 24 s (bands at 812 k-points) on 16 vCPUs (AMD EPYC), summing to 74 s.", "BoltzTraP2, band interpolation and Boltzmann transport, 3 runs (8 atoms, 9 bands): from 7 s (124 irreducible k-points) to 11 s (812 irreducible k-points) on 4 vCPUs (AMD EPYC), summing to 26 s.", "Together these used 23 vCPU-minutes."]}}